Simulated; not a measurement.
{"formula": "Pd4AgSe", "space_group": "P2_1/m", "property": "relaxed structure and formation energy", "method": {"name": "r²SCAN", "program": "dft", "known_error": "On alloys and other crystals with few anions or none in our tests, it missed measured formation enthalpies by 0.05 eV per atom and volumes by 1.5% on average. Its competing phases and elements may have used any of our builds. Put on one zero, their energies agreed within 0.13 meV per atom in nine of ten, but about one magnetic run in fifty ended in another state."}, "notes": ["A learned potential took the relaxation's first steps, and DFT finished it. No distortion of lower symmetry was looked for, except any that an order of spins or orbitals brings, so the crystal may be unstable against one.", "The hull is built from a list of measured and predicted phases of these elements, in the same method. Most of those were relaxed by a learned potential and then loosely by DFT, which in a few left the potential's cell as it was.", "In our tests the cohesive energies of 22 transition metals missed by 0.4 eV per atom on average, and a compound carries its elements' errors in proportion.", "The states at the Fermi level are averaged over about 0.1 eV.", "A label such as Pd1 counts that element's sites, in the structure's order.", "The formation energy is relative to fcc Pd (ferromagnetic in r²SCAN, unlike the real metal; the moments lower that metal by about 10 meV per Pd atom), fcc Ag and trigonal Se.", "Our list of phases has no other structure of this formula, so none was compared."], "values": {"formation_energy_eV_per_atom": -0.12, "energy_above_hull_meV_per_atom": 47, "cohesive_energy_eV_per_atom": 3.75, "band_gap_eV": 0.0, "states_at_fermi_level_per_eV_per_atom": 0.72, "unenhanced_sommerfeld_coefficient_mJ_per_K2_per_mol_of_atoms": 1.69, "density_g_per_cm3": 10.16, "volume_Å3_per_atom": 16.69, "magnetic_order": "none", "dimensions_of_bonding": 3, "is_polar": false, "nearest_neighbours_Å": {"Pd–Se": 2.42, "Pd–Ag": 2.78}, "neighbours": {"Pd1": "4 Se (2 at 2.49 and 2 at 3.38 Å, the nearest two 180° apart), 6 Pd (2 at 2.85, 2 at 2.89 and 2 at 2.93 Å) and 2 Ag at 2.89 Å", "Pd2": "1 Se at 2.46 Å, 8 Pd at 2.76 to 2.91 Å and 3 Ag (2 at 2.85 and 1 at 3.21 Å) [1 more Se at 3.30 Å]", "Pd3": "1 Se at 2.42 Å, 7 Pd at 2.76 to 2.94 Å and 3 Ag (1 at 2.78, 1 at 2.81 and 1 at 2.85 Å)", "Ag": "11 Pd at 2.78 to 3.21 Å and 1 Se at 3.16 Å [2 more Se at 3.75 Å]", "Se": "8 Pd (5 at 2.42 to 2.49 and 3 at 3.30 to 3.38 Å) and 1 Ag at 3.16 Å"}, "lowest_mixture_of_other_formulas": [{"formula": "Pd4Se", "space_group": "P-42_1c", "share_of_atoms": 0.463, "formation_energy_eV_per_atom": -0.174, "structure_is_from": "the Materials Project"}, {"formula": "PdAg", "space_group": "R-3m", "share_of_atoms": 0.333, "formation_energy_eV_per_atom": -0.076, "structure_is_from": "the Materials Project"}, {"formula": "Pd7Se4", "space_group": "P2_12_12", "share_of_atoms": 0.204, "formation_energy_eV_per_atom": -0.302, "structure_is_from": "the Materials Project"}], "energy_above_that_mixture_meV_per_atom": 47}, "structure": {"cell": {"a": 4.862, "b": 5.709, "c": 7.222, "beta": 92.24}, "sites": [["Pd", "2a", 0, 0, 0], ["Pd", "2e", 0.1953, 0.25, 0.6828], ["Pd", "4f", 0.2951, 0.0079, 0.3616], ["Ag", "2e", 0.8007, 0.25, 0.3155], ["Se", "2e", 0.6048, 0.25, 0.8933]], "relaxed_in": "r²SCAN", "before_relaxation": {"source": "a calculated one from the Alexandria database", "space_group": "P2_1/m", "cell": {"a": 4.9, "b": 5.768, "c": 7.253, "beta": 92.5}, "sites": [["Pd", "2a", 0, 0, 0], ["Pd", "2e", 0.1906, 0.25, 0.6787], ["Pd", "4f", 0.3014, 0.007, 0.3564], ["Ag", "2e", 0.8065, 0.25, 0.3194], ["Se", "2e", 0.5953, 0.25, 0.8991]]}}, "notes_on_the_results": {"notes": ["Through its 4 Se, Pd1 shares edges with 4 Pd, and corners with 16 Pd (Pd–Se–Pd 57 to 147°). Through their 1 Se, Pd2 and Pd3 each share corners with 6 Pd (Pd–Se–Pd 57 to 142°). That count leaves out Ag.", "No lower state came from starting with parallel or opposed spins."]}, "run_times": {"relaxation_and_ground_state": ["The learned potential PET-MAD, first guess at the structure, which DFT may not use (12 atoms): 16 s on 4 vCPUs (AMD EPYC).", "r²SCAN single point, 2 runs (12 atoms): 26 s (48 k-points, spin-polarised) and 75 s (160 k-points, light settings) on 4 vCPUs (Intel Xeon).", "r²SCAN single point, 11 runs (12 atoms): from 16 s to 30 s (both of those: 160 k-points, spin-polarised, light settings) on 16 vCPUs, summing to 3.9 min.", "r²SCAN relaxation (12 atoms, 200 k-points, 6 steps): 16 s on 16 vCPUs (Intel Xeon).", "r²SCAN single point with band energies (12 atoms, 240 k-points, bands at 348 k-points): 39 s on 16 vCPUs (Intel Xeon).", "Together these used 85 vCPU-minutes."]}}